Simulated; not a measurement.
{"formula": "BaNi2Sn2O7", "space_group": "I4/mmm", "property": "lattice thermal conductivity", "of": {"temperature_K": 600}, "method": {"name": "the phonons' Boltzmann equation with three-phonon, four-phonon and isotope scattering but none by spins, and wave-like tunnelling between branches, on forces from r²SCAN+U", "program": "The DFT code, phono3py 4.13 and FourPhonon 1.3, with our own scripts for the force constants", "known_error": "In our test of r²SCAN near 300 K on 7 crystals with such strongly damped phonons, it was typically a factor of 1.4 from the measured value, and mostly too low. None of those was a metal or a magnet, or held hydrogen."}, "notes": ["The crystal is taken as perfectly ordered, and any mixing of its elements on one kind of site, as in a solid solution, would usually lower the conductivity, and greatly if their masses differ widely.", "The conductivity is a mean over directions, for the perfect lattice as it is at 0 K, whether or not that survives to this temperature.", "The force constants were fitted to the forces in 40 randomly displaced supercells, with Born charges found by perturbation theory with PBEsol+U, on the crystal as relaxed in that, with a U of 6.2 eV on Ni.", "The strongest bonds set the cubic forces' share, which says little of a loosely held atom.", "The carriers' medians are weighted by the heat that each mode carries, and that of the free path needn't be the product of the other two. These medians follow whichever modes still carry the heat, so more scattering can raise them.", "Branches are counted from the lowest at each wavevector.", "The phonons' mesh has 726 wavevectors, and a listed mode's share of the heat is that of all its equivalent wavevectors together. The modes nearest Γ also stand for the longer waves that the mesh misses, so their shares, and those of the lowest frequencies, depend on the mesh.", "Tunnelling between branches is in the conductivity, and is left out of the shares of the heat and of the medians.", "The heat capacity and the diffusivity too are the vibrations' alone.", "Wavevectors q are in the reciprocal axes of the conventional cell.", "The values leave out spin–orbit coupling.", "The remaining notes are on the crystal's structure and ground state.", "In our tests on oxides of divalent Mn or Ni, the gap in r²SCAN with a U was mostly too narrow, by up to 1.8 eV.", "r²SCAN+U can choose the wrong magnetic order, or give one to a crystal that really has none."], "caution": "Some of these results are doubtful; see the notes after them.", "values": {"conductivity_W_per_m_K": 3.2, "conductivity_by_axis_W_per_m_K": {"a": 3.6, "b": 3.6, "c": 2.3}, "isotopically_pure_conductivity_W_per_m_K": 3.2, "conductivity_in_100_nm_grains_W_per_m_K": 2.7, "conductivity_by_axis_within_one_100_nm_grain_W_per_m_K": {"a": 3.1, "b": 3.1, "c": 1.9}, "frequency_below_which_heat_is_carried_in_100_nm_grains_cm-1": {"50%": 117, "90%": 293}, "percent_of_heat_by_the_lowest_three_branches_in_100_nm_grains": 44, "lattice_thermal_diffusivity_mm2_per_s": 0.99, "isochoric_heat_capacity_MJ_per_m3_K": 3.19, "heat_carriers": {"median_free_path_nm": 7.4, "median_speed_km_per_s": 3.0, "median_lifetime_ps": 2.8, "percent_of_heat_capacity_that_carries_half_the_heat": 1.4}, "frequency_below_which_heat_is_carried_cm-1": {"50%": 88, "90%": 269}, "percent_of_heat_by_frequency_cm-1": {"0 to 50": 26, "50 to 100": 27, "100 to 150": 16, "150 to 200": 14, "200 to 250": 6, "250 to 300": 4, "300 to 350": 2, "350 to 400": 1, "400 to 450": 1, "over 450": 4}, "percent_of_heat_by_branch": {"1": 15, "2": 20, "3": 17, "4": 5, "5": 4, "6": 6, "7 to 36": 32}, "modes_that_carry_the_most_heat": [{"branch": 2, "at": "q = (1/11, 0, 0)", "equivalent_wavevectors": 4, "frequency_cm-1": 26, "speed_km_per_s": 3.5, "lifetime_ps": 42, "percent_of_heat": 5.9}, {"branch": 3, "at": "q = (1/11, 0, 1/3)", "equivalent_wavevectors": 8, "frequency_cm-1": 61, "speed_km_per_s": 5.7, "lifetime_ps": 8.1, "percent_of_heat": 5.0}, {"branch": 3, "at": "q = (1/11, 0, 0)", "equivalent_wavevectors": 4, "frequency_cm-1": 49, "speed_km_per_s": 6.3, "lifetime_ps": 7.7, "percent_of_heat": 3.6}, {"branch": 3, "at": "q = (1/11, 1/11, 1/3)", "equivalent_wavevectors": 8, "frequency_cm-1": 75, "speed_km_per_s": 5.1, "lifetime_ps": 5.8, "percent_of_heat": 2.6}, {"branch": 1, "at": "q = (1/11, 0, 1/3)", "equivalent_wavevectors": 8, "frequency_cm-1": 34, "speed_km_per_s": 3.4, "lifetime_ps": 12, "percent_of_heat": 2.5}, {"branch": 3, "at": "q = (1/11, 1/11, 0)", "equivalent_wavevectors": 4, "frequency_cm-1": 66, "speed_km_per_s": 5.9, "lifetime_ps": 6.2, "percent_of_heat": 2.1}, {"branch": 1, "at": "q = (1/11, 0, 0)", "equivalent_wavevectors": 4, "frequency_cm-1": 25, "speed_km_per_s": 3.4, "lifetime_ps": 15, "percent_of_heat": 2.0}, {"branch": 2, "at": "q = (1/11, 0, 1/3)", "equivalent_wavevectors": 8, "frequency_cm-1": 36, "speed_km_per_s": 3.5, "lifetime_ps": 7.4, "percent_of_heat": 1.7}], "heat_capacity_weighted_anharmonic_linewidth_percent_of_frequency": 5.1, "cubic_forces_at_classical_thermal_displacements_percent_of_harmonic": 20, "four_phonon_percent_of_heat_carrying_phonons_scattering": 15, "tunnelling_percent_of_conductivity": 18}, "structure": {"cell": {"a": 4.152, "c": 16.966}, "sites": [["Ba", "2a", 0, 0, 0], ["Ni", "4d", 0, 0.5, 0.25], ["Sn", "4e", 0, 0, 0.3809], ["O", "2b", 0, 0, 0.5], ["O", "4e", 0, 0, 0.2607], ["O", "8g", 0, 0.5, 0.1235]], "relaxed_in": "r²SCAN+U (U = 2.4 eV on Ni)", "starting_structure": "a calculated one from the Alexandria database"}, "ground_state": {"method": "r²SCAN+U", "program": "dft", "energy_above_hull_meV_per_atom": 49, "magnetic_order": "antiferromagnetic"}, "notes_on_the_results": {"notes": ["The forces are those of the antiferromagnetic state that was calculated, at 0 K. Its spins then have less symmetry than the crystal, so the fit averages the force constants over their domains, and misses the harmonic forces by 1.0%. Heat that the spins carry is left out, and so is their scattering of phonons. That scattering would lower the lattice's part, above all where the spins are disordered. In our test at 300 K, MnF₂, MnO and MnTe, and NiO and Fe₂O₃ with a U, came out at 0.7 to 1.4 times their measured conductivities, but Cr₂O₃ at 3.4 times.", "The conductivity would be 17% higher without four-phonon scattering, and unchanged in the relaxation-time approximation.", "Our own correction for the longest sound waves, which phono3py's mesh samples poorly, gives 10% of the conductivity.", "The grains' walls are taken to scatter every phonon. The conductivity in grains includes 0.56 W/(m K) of tunnelling, which was calculated again with the walls' scattering added to the modes' widths. The values by axis within one grain include tunnelling.", "Tunnelling isn't calculated again for the mean values without four-phonon scattering and with one isotope of each element, but is held at 0.56 W/(m K).", "By the fitted force constants, the lowest optical mode at Γ is 107 cm⁻¹, moving the atoms mostly perpendicular to c, with 72% of its kinetic energy on Ba and 19% on Ni; and the lowest mode of the waves that double the cell, at the zone-boundary point q = (0, 0, 1), is 59 cm⁻¹, moving the atoms mostly perpendicular to c, with 50% of its kinetic energy on Ba and 40% on Sn. A mode can be low because its atoms are heavy, so these shares needn't show which atom is held most loosely.", "At 600 K its phonons are strongly damped. Heat then also shifts their frequencies, which is left out, and can change the value by a third or more.", "A separate calculation of its harmonic spectrum, by frozen waves, found no imaginary mode at its own wavevectors."]}, "run_times": {"this_property": ["Drawing of randomly displaced supercells: 2 s on 4 vCPUs (AMD EPYC).", "r²SCAN+U single point, 44 runs (spin-polarised): from 10 s (72 atoms, 4 k-points) to 69 s (120 atoms, 6 k-points) on 16 vCPUs, summing to 23 min.", "PBEsol+U single point (24 atoms, 36 k-points, spin-polarised): 16 s on 4 vCPUs (AMD EPYC).", "PBEsol+U single point (24 atoms, 160 k-points, spin-polarised): 17 s on 16 vCPUs (AMD EPYC).", "PBEsol+U relaxation (24 atoms, 36 k-points, spin-polarised, 4 steps): 12 s on 16 vCPUs (Intel Xeon).", "PBEsol+U single point with band energies, 2 runs (24 atoms, 160 k-points, spin-polarised): 11 s (bands at 4 k-points) and 26 s (bands at 63 k-points) on 16 vCPUs (AMD EPYC).", "PBEsol+U DFPT permittivity and Born charges with their ground state (24 atoms, 72 k-points, further k-points of its own for the field's response, spin-polarised): 86 s on 16 vCPUs (AMD EPYC).", "phono3py and FourPhonon, phonon Boltzmann transport with three-phonon scattering and randomly sampled four-phonon processes, after a fit of force constants to given forces (12 atoms, 726 three-phonon q-points): 4.1 min on 16 vCPUs (AMD EPYC).", "Together these used 7.8 vCPU-hours."]}}